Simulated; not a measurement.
{"film": "Rh", "face": "Rh(100)", "precursor": "Rh(hfac)(CO)2", "co_reactants": ["H2O"], "abbreviations": {"Hhfac": "hexafluoroacetylacetone (enol), C5H2O2F6", "hfac": "hexafluoroacetylacetonate, C5HO2F6"}, "about": "A calculated cycle of thermal atomic layer deposition (ALD), in growth on one face of the film itself, so it says nothing of nucleation on another material. Its values are calculated, and use a measurement only where they say so. The precursor and the process may never have been tried, and volatility wasn't calculated. * marks an adsorbed species, (g) a gas and (s) a solid. Formulas show which atoms are joined, and no multiple bonds.", "caveat": "In rev-vdW-DF2's tests of this slab with Cl, CO and an adatom, a finer k-mesh than the energies' moved an energy of adsorption by up to 0.01 eV (0.6%), a wider cell (where the site was the same) by 0.007 eV (0.4%), and more held layers by 0.02 eV (1.1%), where the percentages are of those energies' mean size.", "series": ["Thermal ALD on Rh(100) with H2O, in which the metal's precursor changes", "Thermal ALD on Rh(100) from Rh(hfac)(CO)2, in which the co-reactant changes", "Thermal ALD from Rh(hfac)(CO)2 and H2O, in which the film or its face changes"], "conditions": "Rh(hfac)(CO)2 at 10 Pa for 2 s, then H2O at 100 Pa for 10 s, each followed by 5 s in vacuum.", "method": {"slab": "The slab was cut from the crystal at rev-vdW-DF2's lattice (a = 3.811 Å), and is 7.6 Å thick, with its lowest 60% of atoms held. In rev-vdW-DF2 its surface energy is 14% above that of the lowest face that was tried, (111).", "dft": "Plane-wave PAW DFT in our DFT code. Each adsorbed fragment and each step was calculated alone on a slab about 11 to 14 Å wide. Learned potentials proposed poses and paths, and rev-vdW-DF2 gave the structures and the adsorbates' harmonic vibrations. r²SCAN+rVV10, optB88-vdW and RPBE are single points on those. optB88-vdW is close kin to rev-vdW-DF2, so their agreement shows little. RPBE has no dispersion, and can leave a molecule unbound on those structures, which acts as a false barrier to its landing, so its kinetics means little for bulky precursors.", "network": "The steps were listed by rule: the loss of each ligand, the scissions of small fragments, chosen transfers of H and of ligands, and the ways to volatile products. A step outside that list may be faster. A metal complex or silane that any of our cycles doses is taken only in the pose in which it lands, even where a step makes it on the face. Some have a form that is lower by 0.2 to about 2 eV, so such a step can be far too slow. A larger ligand breaks down only by the one or two routes that a rough search with the learned potential PET-MAD found easiest, and takes H in one order. That choice matters: for one Ru precursor, adding other cycles' carbon fragments cut the growth 7 to 600 times, and the precursor's own deposition thousands of times.", "rates": "Harmonic transition-state theory, on the adsorbates' own modes less a saddle's lowest, with those under 50 cm⁻¹ raised to that, and ideal gases with their full entropy. There's no tunnelling, and equivalent paths count once. Diffusion and a molecule's landing in its adsorbed state are assumed to have no barrier. An atom joins or leaves a solid, with no barrier, as a bare adatom. On a flat face a lone one usually lies well above the solid, so the last ligand may leave more easily at a real step or island. A metal atom can also do so with one of the face's O, as at a kink, and in a further run with one halogen. Either can give etching, which may or may not be real. Where DFT's layers of a compound film's own elements, or of Al or Zn, gather into islands, atoms also pass straight between those and the solids, which can speed etching as well as growth, though a step's values are a lone adatom's. Other atoms first have to leave theirs.", "simulation": "Our own mean-field rate equations, with 15 sites a nm² and nothing fitted to measurements, ran from the clean face for up to 100 cycles. Residues can go on building up for thousands, so even a growth that isn't marked as still changing may later fall, or stop. By-products never return, one with a metal, Si or B but no C or H leaves no faster than its vapour pressure in that functional allows (where it isn't also a reactant, and the calculated solids and 100 Pa of O2 can make it up; RPBE's is often many powers of ten above the others', and can give false etching), and the face keeps its structure. In a cycle, residues stay on top and block the face, and a solid that their chemical potentials favour is only noted. The precursor was also run by itself, on the steps that all its cycles on this face share, and once more with its metal's carbides, nitrides, oxides and phosphides free to grow and one atomic layer of the film within reach. Any carbon of its own can also become graphite, with no barrier, in a third such run, and in no other. In those three its own O, and its N except on a nitride, are crowded as its other fragments are. No other solid has a surface of its own, so the model can miss the growth of an oxide that ends a real window. The cycles ended sooner only where they repeated exactly, or were very slow to integrate. Any others are marked as still changing if their deposit varied by over 5% plus 0.005 atoms a nm² in the last 30, unless they swing. A swing's mean can depend on the time steps. Bare foreign adatoms that are under 1e-20 a site name no solid, unless the face also holds islands of them, or bare carbon chains.", "crowding": "A fragment's binding weakens as in DFT's layers of it, or of one with the same two or more atoms other than H, and steeply beyond the densest, which a small cell can make too sharp for a large ligand. Any other, and NH3, is raised by the layer's spreading pressure times its van der Waals footprint, and if it's volatile by at most its binding. Any attraction in DFT's layers is left out, unless single atoms gather into islands. A gas with a calculated vapour pressure counts as volatile above 1e-4 Pa, a sharp switch that can itself start or stop the growth. Only this cycle's own layers lend their curves, so another cycle on this face may crowd the same fragment differently. A molecule that may lie on top of the layer takes almost no room, so one that evaporates slowly can pile up past a layer. A metal complex's saddle is raised as its reactants are, and any other by the mean of its two sides. There are no hydrogen bonds between unlike species, so NH3 and H2O are hindered too much. In 5678 of our rev-vdW-DF2 calculations of a fragment or a saddle in a layer of another, made after this rule was chosen, the mean rise was 0.52 eV, and 0.80 eV by this rule, whose mean error was 0.50 eV (77% of the rises' mean size). 40% of those layers were of O, CO, Cl or F, and 75% on pure metals. A full layer can jam, since a step's products need their whole size in it, which can give a false lack of growth. Growth can be very sensitive to those sizes: making one residue 7% smaller cut one cycle's a hundredfold, and giving fragments that differ only in H their own sizes, in place of one, moved some onsets by over 200 K, in several functionals alike. The model also assumes that H crowds only H, that bare metal atoms crowd only each other, that a co-reactant's own O, N, halogen, Si, B, Al or Zn species crowd only each other (but for O beside a halide or oxide precursor), and that all the rest crowd each other. In DFT's layers those groups do crowd each other. The assumption stands in for a real layer's defects and for reactions on top of it, so the groups' amounts can add up to more than a real face holds. One further run has a single group. Where a layer was calculated in two cells, and its lone fragment binds more strongly in the wider one than in the narrower, that gain is left out, as is any smaller repulsion."}, "checks_against_measurements": ["This model missed our pass mark against published processes (70% of each outcome right, and temperatures within 50 K, better than guessing their median and 75% in order). So did an earlier version, whose cases guided its changes. It ran at its own doses, on flat faces, and is fitted to no case, but wasn't built blind to any. Growth counted, self-limited or not, at any temperature that the paper tried, unless one foreign solid stayed favoured. The figures are rev-vdW-DF2's. Its new cases are too few for a pass. Of 6 processes that grew the metal, it grew it in 3, but all of those are just old cases with one more dose. In 6 that grew an oxide or a nitride, it grew no metal, but nothing else either. For 7 precursors, its temperatures of decomposition were a mean 219 K from the published ones (42% of the absolute temperature; +162 K with its sign), or 120 K (23%; +40 K) if their carbon can become graphite, against 85 K for guessing their median. Many of the published ones are only upper bounds, and one is disputed. On the old cases, which are no test of the changes, it grew the metal in 19 of the 24 that did (RPBE in 4, and rev-vdW-DF2 in 2 if every adsorbate crowds every other), and wrongly in 3 of the 11 that didn't. It was off by 78 K (16%; +58 K) in 18 lowest reported temperatures of growth, against 47 K for guessing, and by 267 K (50%; +255 K) in 8 of decomposition, or 126 K (24%; +37 K) with graphite, against 86 K. Temperatures outside 50 to 650 °C count as those ends, and without graphite 9 of the 15 precursors didn't decompose below 650 °C. Most of the processes that grew the metal burn the ligands of Ru, Rh or Ir, and none confirms the model's growth from a chloride, or of a silicide or an aluminide.", "The model also missed our pass mark on published processes for Co, Cu, Ni, Pt, W and four nitrides, with no silicide or aluminide among them. They were listed beforehand, but the model was then changed after runs on closely related cycles, and a few weren't calculated. In rev-vdW-DF2 it grew the metal in 13 of 15 that did (7 if every adsorbate crowds every other, and 4 in RPBE), though two of those were only a Cu precursor's own decomposition. The count stayed at 13 until more of nitrogen's steps were added, which made it 14, but that came after these results had been seen, so the gain is no test. It grew the metal in just 2 of 12 more that had been set aside as poorer tests. It grew a conducting nitride in 2 of 10 that did, and only from 450 °C. Of 28 that gave an oxide, another nitride or nothing, it wrongly grew the conductor in 11 (4 with that crowding), and nothing in 14. With O₂ or O₃ as the only co-reactant, all 12 processes of Co, Cu, Ni and W really gave oxides, but it gave the metal in 7. It was off by a mean 122 K (23% of the absolute temperature; +89 K with its sign) in 11 lowest reported temperatures of growth, most of all on the nitrides, against 79 K for guessing their median. In 11 temperatures of decomposition, many only bounds and none on Cu or Ni, it was off by 264 K (51%; +264 K), or 135 K (26%; +84 K) with graphite, against 66 K. Those figures count as 650 °C the 2 that didn't grow below that, and the 7 that didn't decompose (1 with graphite).", "Against the tabulated enthalpies of 26 whole reactions of 12 precursors (halides, carbonyls and RuO₄), for each molecule of precursor, the mean absolute error was 1.57 eV (47% of the mean size) in rev-vdW-DF2, 1.59 (47%) in r²SCAN+rVV10, 1.94 (57%) in optB88-vdW and 1.76 (52%) in RPBE. Every one was too far uphill in every method, so the methods' spread doesn't show this error. VASP repeated three of them in all but RPBE, and was a further 0.05 to 0.36 eV uphill (2% to 13% of the error). In rev-vdW-DF2, 93 differences between them of over 0.3 eV (5.1 on average) were 15% off, and 95% had the right sign. So rev-vdW-DF2 missed our pass mark (0.5 eV and 15%). For 3 that burn two precursors' ligands, the mean absolute error was 5.53 eV (8.9% of the mean size) in rev-vdW-DF2, 4.46 (7.1%) in r²SCAN+rVV10, 5.67 (9.1%) in optB88-vdW and 4.88 (7.8%) in RPBE. So rev-vdW-DF2 missed our pass mark (the same).", "Against 15 barriers of small molecules on Ru, Rh, Ir and NiAl, derived from measurements (three are those of functionals that match molecular beams, one of them RPBE), the mean absolute error was 0.41 eV (46% of the mean size) in rev-vdW-DF2, 0.50 (55%) in r²SCAN+rVV10, 0.35 (39%) in optB88-vdW and 0.16 (18%) in RPBE. On average rev-vdW-DF2 put the 7 from the gas 0.56 eV (77%) too low, the 5 splittings on the surface 0.29 eV (31%) too low and the 3 recombinations 0.28 eV (22%) too high. In rev-vdW-DF2, 29 differences between them of over 0.2 eV (0.87 on average) were 58% off, and 86% had the right sign. So rev-vdW-DF2 missed our pass mark (0.2 eV and 25%, with differences under 50% off and 85% right in sign). RPBE met it. Trends between faces are barely tested. No measured case had a halogen, a precursor or a large ligand, or was on Mo or a silicide.", "Against 9 binding energies of H, O and small molecules on Ru, Rh and Ir, derived from measurements, the mean absolute error was 0.33 eV (29% of the mean size) in rev-vdW-DF2, 0.49 (43%) in r²SCAN+rVV10, 0.33 (29%) in optB88-vdW and 0.29 (25%) in RPBE. In rev-vdW-DF2, all of them were too strong. RPBE's error is mostly that of NH₃ and two alkanes, which it binds too weakly or not at all. In rev-vdW-DF2, 7 differences between them of over 0.2 eV (0.61 on average) were 25% off, and 100% had the right sign. So rev-vdW-DF2 missed our pass mark (0.2 eV and 25%, with differences under 50% off and 85% right in sign). Trends between faces are barely tested. No measured case had a halogen, a precursor or a large ligand, or was on Mo or a compound."], "this_network": {"fragments": 63, "steps": {"with a saddle": 89, "with no saddle on their lowest proposed path": 2, "with an estimated top": 1, "dropped, since a fragment of theirs falls apart by itself": 1}, "layers": 12}, "how_steps_are_given": "Each functional's list is the reaction energy and the barrier (electronic, in eV), and log10 of the rate constant per second at 200, 300 and 400 °C. All are for the bare face, and count from reactants that lie apart, so crowding changes them. A rate is the constant times each reactant's coverage, and a landing's is for one site at its dose's pressure. The bonds and the prefactor are rev-vdW-DF2's, and the prefactor goes with the electronic barrier at 300 °C. The lists of fastest steps rank only scissions, chosen transfers and desorption, and not additions or most other reverse steps, which may be faster.", "cycle": {"simulation": "rev-vdW-DF2's at 325 °C", "outcome": "self-limited growth", "its last cycle's balance for each Rh atom, to two figures, without traces but with side reactions, which an endless supply of gas can make huge": "Rh(hfac)(CO)2(g) + 9.7 H2O(g) → Rh(s) + 0.11 CF3CHO(g) + 6.8 CO2(g) + 7.3 H2(g) + 5.7 HF(g)", "route": "One closed route along that cycle's net flows, for one unit of Rh. Others run beside it, so its net reaction needn't be the balance.", "net": {"reaction": "Rh(hfac)(CO)2(g) + 10 H2O(g) → Rh(s) + 7 CO2(g) + 15/2 H2(g) + 6 HF(g)", "electronic energy, and free energy at 200, 300 and 400 °C with each gas at 1 bar, in eV": {"rev-vdW-DF2": [-0.21, -7.3, -8.45, -9.63], "r²SCAN+rVV10": [0.86, -6.24, -7.39, -8.56], "optB88-vdW": [-0.47, -7.57, -8.72, -9.89], "RPBE": [-1.4, -8.5, -9.65, -10.82]}, "agreement": "The functionals agree on the sign at 300 °C, where they differ by up to 2.26 eV, or 26% of its mean size.", "by_other_methods": {"about": "Enthalpy at 298 K, partly from measurement. The gases and the solid's free atoms are in each method, in Gaussians, with rev-vdW-DF2's vibrations. The atoms condense by their elements' measured enthalpies of sublimation (CRC Handbook, 2000), and a compound forms from its elements in rev-vdW-DF2. It has no spin–orbit coupling, whose lowering of a heavy atom would put deposition further downhill. No rate or simulation uses it. Against the tabulated enthalpies of 12 reductions of gaseous halides and oxides by H₂, the mean absolute error was 0.46 eV (20% of the mean size) in ωB97M-V, 0.55 (23%) in ωB97M(2) and 0.35 (15%) in CCSD(T). So ωB97M-V missed our pass mark (0.5 eV and 15%). On the 26 reactions by which the slabs' methods were checked, the mean absolute error was 0.72 eV (21% of the mean size) in ωB97M-V, 0.85 (25%) in ωB97M(2) and 0.32 (9.4%) in CCSD(T). On the 3 that burn ligands, the mean absolute error was 1.68 eV (2.7% of the mean size) in ωB97M-V, 1.68 (2.7%) in ωB97M(2) and 0.32 (2.1%) in CCSD(T) (on the 1 that gave a value). No scored case had Rh or Ir.", "enthalpy_at_25_°C_eV": {"CCSD(T)": -0.8, "ωB97M-V": -0.82, "ωB97M(2)": -0.89}}}, "doses": [{"dose": "Rh(hfac)(CO)2", "sum": "Rh(hfac)(CO)2(g) + 2 O* → Rh(s) + CCF3* + 3 CO2(g) + HF(g) + 2 CF*", "steps": [{"step": "Rh(hfac)(CO)2(g) → Rh(hfac)(CO)2*", "rev-vdW-DF2": [-4.26, 0.0, 3.6, 3.6, 3.5], "r²SCAN+rVV10": [-5.2, 0.0, 3.6, 3.6, 3.5], "optB88-vdW": [-4.24, 0.0, 3.6, 3.6, 3.5], "RPBE": [-1.37, 0.0, 3.6, 3.6, 3.5]}, {"step": "Rh(hfac)(CO)2* → Rh(hfac)(CO)* + CO*", "rev-vdW-DF2": [-0.08, 0.22, 10.6, 11.0, 11.3], "r²SCAN+rVV10": [-0.05, 0.2, 10.8, 11.2, 11.5], "optB88-vdW": [-0.08, 0.21, 10.7, 11.1, 11.4], "RPBE": [-0.2, 0.19, 10.9, 11.3, 11.5], "bonds_at_the_saddle": "Rh–C 2.76 Å", "log10_prefactor": 12.9}, {"step": "Rh(hfac)(CO)* → Rh(hfac)* + CO*", "rev-vdW-DF2": [0.27, 0.46, 8.0, 8.9, 9.5], "r²SCAN+rVV10": [0.27, 0.43, 8.4, 9.2, 9.7], "optB88-vdW": [0.27, 0.45, 8.1, 8.9, 9.5], "RPBE": [0.26, 0.47, 7.9, 8.8, 9.4], "bonds_at_the_saddle": "Rh–C 2.78 Å", "log10_prefactor": 12.9}, {"step": "Rh(hfac)* → Rh* + hfac*", "rev-vdW-DF2": [-0.06, 0.33, 8.8, 9.4, 9.8], "r²SCAN+rVV10": [-0.02, 0.31, 9.0, 9.6, 10.0], "optB88-vdW": [-0.07, 0.32, 8.9, 9.5, 9.9], "RPBE": [-0.18, 0.39, 8.2, 8.9, 9.4], "bonds_at_the_saddle": "Rh–O 2.92 Å", "log10_prefactor": 12.3}, {"step": "hfac* → CF3C(O)CC(CF3)O* + H*", "rev-vdW-DF2": [-0.26, 0.57, 8.5, 9.4, 9.9], "r²SCAN+rVV10": [-0.37, 0.54, 8.9, 9.6, 10.2], "optB88-vdW": [-0.17, 0.68, 7.4, 8.4, 9.1], "RPBE": [-0.12, 0.66, 7.6, 8.6, 9.3], "bonds_at_the_saddle": "C–H 1.44 Å", "log10_prefactor": 14.4}, {"step": "CF3C(O)CC(CF3)O* → CF2C(O)CC(CF3)O* + F*", "rev-vdW-DF2": [0.01, 0.98, 2.8, 4.6, 5.9], "r²SCAN+rVV10": [-0.07, 1.01, 2.5, 4.4, 5.7], "optB88-vdW": [-0.03, 0.95, 3.2, 4.9, 6.1], "RPBE": [0.15, 1.14, 1.1, 3.2, 4.7], "bonds_at_the_saddle": "C–F 1.89 Å", "log10_prefactor": 13.3}, {"step": "CF2C(O)CC(CF3)O* → CF3C(O)CC(CF)O* + F*", "rev-vdW-DF2": [-0.7, 0.52, 7.9, 8.9, 9.6], "r²SCAN+rVV10": [-0.8, 0.59, 7.2, 8.3, 9.0], "optB88-vdW": [-0.77, 0.44, 8.8, 9.6, 10.2], "RPBE": [-0.77, 0.41, 9.1, 9.9, 10.4], "bonds_at_the_saddle": "C–F 1.91 Å", "log10_prefactor": 13.5}, {"step": "CF3C(O)CC(CF)O* → CF3C(O)CCO* + CF*", "rev-vdW-DF2": [-0.49, 0.87, 4.9, 6.5, 7.6], "r²SCAN+rVV10": [-0.55, 0.91, 4.5, 6.2, 7.3], "optB88-vdW": [-0.39, 0.88, 4.8, 6.4, 7.5], "RPBE": [-0.45, 0.86, 5.0, 6.6, 7.7], "bonds_at_the_saddle": "C–C 2.18 Å", "log10_prefactor": 14.1}, {"step": "CF3C(O)CCO* → CC(CF3)O* + CO*", "rev-vdW-DF2": [-0.71, 0.54, 7.8, 8.7, 9.4], "r²SCAN+rVV10": [-0.74, 0.53, 7.8, 8.8, 9.4], "optB88-vdW": [-0.69, 0.53, 7.8, 8.8, 9.4], "RPBE": [-0.97, 0.52, 7.9, 8.9, 9.5], "bonds_at_the_saddle": "C–C 1.95 Å", "log10_prefactor": 13.5}, {"step": "CC(CF3)O* → CF3CO* + C*", "rev-vdW-DF2": [-1.2, 0.73, 5.5, 6.8, 7.7], "r²SCAN+rVV10": [-1.4, 0.72, 5.6, 6.9, 7.8], "optB88-vdW": [-1.12, 0.79, 4.9, 6.3, 7.3], "RPBE": [-0.96, 0.8, 4.7, 6.2, 7.2], "bonds_at_the_saddle": "C–C 1.85 Å", "log10_prefactor": 13.2}, {"step": "CF3CO* → CCF3* + O*", "rev-vdW-DF2": [-0.23, 1.03, 2.4, 4.3, 5.6], "r²SCAN+rVV10": [-0.32, 1.11, 1.6, 3.6, 5.0], "optB88-vdW": [-0.18, 1.01, 2.6, 4.5, 5.8], "RPBE": [-0.13, 1.02, 2.5, 4.4, 5.7], "bonds_at_the_saddle": "O–C 2.08 Å", "log10_prefactor": 13.3}, {"step": "C* + F* → CF*", "rev-vdW-DF2": [0.42, 1.39, -1.5, 1.0, 2.9], "r²SCAN+rVV10": [0.61, 1.61, -3.8, -0.9, 1.2], "optB88-vdW": [0.43, 1.4, -1.6, 1.0, 2.8], "RPBE": [0.3, 1.3, -0.6, 1.8, 3.5], "bonds_at_the_saddle": "C–F 1.83 Å", "log10_prefactor": 13.3}, {"step": "Rh* → Rh(s)", "reaction_energy_eV": {"rev-vdW-DF2": -0.83, "r²SCAN+rVV10": -0.84, "optB88-vdW": -0.76, "RPBE": -0.67}}, {"step": "CO* + O* → CO2*", "times": "3", "rev-vdW-DF2": [0.68, 0.94, 2.1, 3.9, 5.1], "r²SCAN+rVV10": [0.67, 1.07, 0.8, 2.8, 4.1], "optB88-vdW": [0.71, 0.95, 2.0, 3.8, 5.0], "RPBE": [0.76, 0.96, 2.0, 3.7, 5.0], "bonds_at_the_saddle": "O–C 1.75 Å", "log10_prefactor": 12.1}, {"step": "CO2* → CO2(g)", "times": "3", "rev-vdW-DF2": [0.43, 0.43, 11.8, 12.6, 13.1], "r²SCAN+rVV10": [0.75, 0.75, 8.4, 9.8, 10.7], "optB88-vdW": [0.4, 0.4, 12.2, 12.9, 13.1], "RPBE": [-0.47, 0.0, 13.0, 13.1, 13.1], "log10_prefactor": 16.4}, {"step": "H* + O* → OH*", "rev-vdW-DF2": [-0.03, 0.83, 4.2, 5.7, 6.7], "r²SCAN+rVV10": [0.03, 0.97, 2.7, 4.4, 5.6], "optB88-vdW": [-0.06, 0.85, 3.9, 5.5, 6.5], "RPBE": [-0.17, 0.78, 4.7, 6.1, 7.1], "bonds_at_the_saddle": "O–H 1.44 Å", "log10_prefactor": 13.0}, {"step": "OH* + F* → HF* + O*", "rev-vdW-DF2": [0.48, 0.48, 8.8, 9.6, 10.1], "r²SCAN+rVV10": [0.64, 0.64, 7.1, 8.2, 8.9], "optB88-vdW": [0.54, 0.54, 8.4, 9.2, 9.8], "RPBE": [0.36, 0.37, 9.5, 10.1, 10.6], "bonds_at_the_saddle": "F–H 0.97 Å, H–O 1.59 Å", "log10_prefactor": 13.8}, {"step": "HF* → HF(g)", "rev-vdW-DF2": [0.21, 0.21, 11.4, 11.7, 11.8], "r²SCAN+rVV10": [0.3, 0.3, 10.5, 10.9, 11.2], "optB88-vdW": [0.23, 0.23, 11.2, 11.5, 11.7], "RPBE": [0.03, 0.03, 13.0, 13.1, 13.1], "log10_prefactor": 13.5}]}, {"dose": "H2O", "sum": "CCF3* + 10 H2O(g) + 2 CF* → 4 CO2(g) + 15/2 H2(g) + 5 HF(g) + 2 O*", "steps": [{"step": "CCF3* → CCF2* + F*", "rev-vdW-DF2": [0.08, 0.97, 3.1, 4.9, 6.2], "r²SCAN+rVV10": [-0.01, 1.03, 2.5, 4.4, 5.7], "optB88-vdW": [0.05, 0.93, 3.5, 5.2, 6.4], "RPBE": [0.22, 1.07, 2.1, 4.0, 5.4], "bonds_at_the_saddle": "C–F 2.13 Å", "log10_prefactor": 13.4}, {"step": "CCF2* → CF2* + C*", "rev-vdW-DF2": [-0.6, 0.99, 3.3, 5.1, 6.3], "r²SCAN+rVV10": [-0.73, 0.99, 3.3, 5.0, 6.3], "optB88-vdW": [-0.56, 1.0, 3.2, 5.0, 6.2], "RPBE": [-0.51, 0.96, 3.6, 5.3, 6.5], "bonds_at_the_saddle": "C–C 2.00 Å", "log10_prefactor": 13.7}, {"step": "CF2* → CF* + F*", "rev-vdW-DF2": [-0.89, 0.31, 9.6, 10.1, 10.5], "r²SCAN+rVV10": [-1.04, 0.27, 10.1, 10.5, 10.9], "optB88-vdW": [-0.86, 0.3, 9.8, 10.3, 10.6], "RPBE": [-0.77, 0.42, 8.5, 9.2, 9.7], "bonds_at_the_saddle": "F–C 1.73 Å", "log10_prefactor": 12.9}, {"step": "H2O(g) → H2O*", "times": "10", "rev-vdW-DF2": [-0.52, 0.0, 5.3, 5.2, 5.2], "r²SCAN+rVV10": [-0.65, 0.0, 5.3, 5.2, 5.2], "optB88-vdW": [-0.53, 0.0, 5.3, 5.2, 5.2], "RPBE": [-0.12, 0.0, 4.3, 4.3, 4.4]}, {"step": "CF* → C* + F*", "times": "3", "rev-vdW-DF2": [-0.42, 0.97, 3.3, 5.1, 6.3], "r²SCAN+rVV10": [-0.61, 0.99, 3.1, 4.9, 6.2], "optB88-vdW": [-0.43, 0.96, 3.4, 5.2, 6.4], "RPBE": [-0.3, 1.0, 3.0, 4.8, 6.1], "bonds_at_the_saddle": "C–F 1.83 Å", "log10_prefactor": 13.7}, {"step": "CO2* → CO2(g)", "times": "4", "values": "as above"}, {"step": "H2* → H2(g)", "times": "15/2", "rev-vdW-DF2": [0.05, 0.05, 11.3, 11.2, 11.2], "r²SCAN+rVV10": [0.08, 0.08, 11.0, 11.0, 11.0], "optB88-vdW": [0.07, 0.07, 11.1, 11.1, 11.1], "RPBE": [-0.05, 0.0, 12.4, 12.1, 11.9], "log10_prefactor": 11.7}, {"step": "OH* + F* → HF* + O*", "times": "5", "values": "as above"}, {"step": "HF* → HF(g)", "times": "5", "values": "as above"}, {"step": "H2O* + O* → 2 OH*", "times": "10", "rev-vdW-DF2": [-0.34, 0.0, 11.4, 11.2, 11.1], "r²SCAN+rVV10": [-0.41, 0.0, 11.3, 11.2, 11.0], "optB88-vdW": [-0.37, 0.0, 11.6, 11.4, 11.2], "RPBE": [-0.29, 0.0, 10.9, 10.8, 10.7], "bonds_at_the_saddle": "O–H 1.03 Å, H–O 1.56 Å", "log10_prefactor": 11.2}, {"step": "OH* → H* + O*", "times": "15", "rev-vdW-DF2": [0.03, 0.86, 5.6, 6.9, 7.8], "r²SCAN+rVV10": [-0.03, 0.95, 4.7, 6.1, 7.2], "optB88-vdW": [0.06, 0.92, 5.0, 6.4, 7.4], "RPBE": [0.17, 0.95, 4.6, 6.1, 7.1], "bonds_at_the_saddle": "O–H 1.44 Å", "log10_prefactor": 14.5}, {"step": "C* + O* → CO*", "times": "4", "rev-vdW-DF2": [-0.24, 1.76, -6.1, -2.8, -0.5], "r²SCAN+rVV10": [-0.05, 1.95, -8.1, -4.5, -2.0], "optB88-vdW": [-0.37, 1.76, -6.1, -2.8, -0.5], "RPBE": [-0.64, 1.67, -5.1, -2.0, 0.2], "bonds_at_the_saddle": "C–O 1.87 Å", "log10_prefactor": 12.6}, {"step": "CO* + O* → CO2*", "times": "4", "values": "as above"}, {"step": "2 H* → H2*, with no saddle by assumption", "times": "15/2", "note": "Many starts of H2* fell apart as they relaxed on the learned potential PET-MAD, so the simulation lets it split and rejoin with no saddle, beside any path that has one. DFT didn't test that.", "reaction_energy_eV": {"rev-vdW-DF2": 0.99, "r²SCAN+rVV10": 1.2, "optB88-vdW": 0.89, "RPBE": 0.8}}]}]}, "competing_reactions": {"fastest_steps_of_each_reactant_and_ligand": {"Rh(hfac)(CO)2*": [{"step": "Rh(hfac)(CO)2* → Rh(hfac)(CO)* + CO*", "values": "as above"}, {"step": "Rh(hfac)(CO)2* → Rh(CO)2* + hfac*", "rev-vdW-DF2": [0.1, 0.91, 3.9, 5.5, 6.7], "r²SCAN+rVV10": [0.18, 0.93, 3.6, 5.3, 6.5], "optB88-vdW": [0.1, 0.9, 3.9, 5.5, 6.7], "RPBE": [-0.17, 0.87, 4.2, 5.8, 7.0], "bonds_at_the_saddle": "Rh–O 2.82 Å", "log10_prefactor": 13.5}, {"step": "Rh(hfac)(CO)2* → Rh(CF3C(O)CC(CF3)O)(CO)2* + H*", "rev-vdW-DF2": [0.31, 1.14, 2.6, 4.5, 5.8], "r²SCAN+rVV10": [0.29, 1.2, 2.0, 4.0, 5.4], "optB88-vdW": [0.4, 1.23, 1.7, 3.7, 5.2], "RPBE": [0.28, 1.21, 1.8, 3.9, 5.3], "bonds_at_the_saddle": "C–H 1.62 Å", "log10_prefactor": 14.5}, {"step": "Rh(hfac)(CO)2* → Rh(hfac)(CO)2(g)", "rev-vdW-DF2": [4.26, 4.26, -25.9, -18.0, -12.5], "r²SCAN+rVV10": [5.2, 5.2, -36.0, -26.3, -19.5], "optB88-vdW": [4.24, 4.24, -25.7, -17.8, -12.3], "RPBE": [1.37, 1.37, 4.9, 7.4, 9.2], "log10_prefactor": 19.4}], "H2O*": [{"step": "H2O* + F* → HF* + OH*", "note": "Its lowest proposed path had no saddle. Any further barrier is the height of a pose on that path over the lowest one.", "rev-vdW-DF2": [0.14, 0.14, 12.4, 12.7, 12.9], "r²SCAN+rVV10": [0.23, 0.24, 11.4, 11.8, 12.2], "optB88-vdW": [0.17, 0.17, 12.1, 12.4, 12.7], "RPBE": [0.07, 0.07, 13.0, 13.1, 13.1], "log10_prefactor": 13.9}, {"step": "H2O* + O* → 2 OH*", "values": "as above"}, {"step": "hfac* + H2O* → Hhfac* + OH*", "rev-vdW-DF2": [-0.32, 0.03, 10.8, 10.7, 10.7], "r²SCAN+rVV10": [-0.38, 0.02, 10.9, 10.8, 10.7], "optB88-vdW": [-0.31, 0.02, 10.8, 10.8, 10.7], "RPBE": [-0.1, 0.22, 8.7, 9.0, 9.2], "bonds_at_the_saddle": "O–H 1.51 Å, O–H 1.06 Å", "log10_prefactor": 10.9}, {"step": "H2O* → H2O(g)", "rev-vdW-DF2": [0.52, 0.52, 9.7, 10.5, 11.0], "r²SCAN+rVV10": [0.65, 0.65, 8.3, 9.3, 10.0], "optB88-vdW": [0.53, 0.53, 9.6, 10.4, 10.9], "RPBE": [0.12, 0.12, 13.0, 13.1, 13.1], "log10_prefactor": 15.0}], "CO*": [{"step": "CO* → CO(g)", "rev-vdW-DF2": [2.12, 2.12, -6.1, -2.3, 0.3], "r²SCAN+rVV10": [2.33, 2.33, -8.4, -4.2, -1.3], "optB88-vdW": [2.06, 2.06, -5.5, -1.8, 0.7], "RPBE": [1.66, 1.66, -1.3, 1.7, 3.7], "log10_prefactor": 16.3}, {"step": "CO* → C* + O*", "rev-vdW-DF2": [0.24, 2.0, -8.6, -5.0, -2.5], "r²SCAN+rVV10": [0.05, 2.01, -8.7, -5.1, -2.5], "optB88-vdW": [0.37, 2.13, -10.0, -6.1, -3.4], "RPBE": [0.64, 2.31, -11.9, -7.7, -4.8], "bonds_at_the_saddle": "C–O 1.87 Å", "log10_prefactor": 12.6}], "hfac*": [{"step": "hfac* + H2O* → Hhfac* + OH*", "values": "as above"}, {"step": "hfac* → CF3C(O)CC(CF3)O* + H*", "values": "as above"}, {"step": "hfac* → CHC(CF3)O* + CF3CO*", "rev-vdW-DF2": [-0.51, 0.6, 7.1, 8.2, 8.9], "r²SCAN+rVV10": [-0.62, 0.58, 7.3, 8.4, 9.1], "optB88-vdW": [-0.46, 0.64, 6.7, 7.9, 8.7], "RPBE": [-0.5, 0.63, 6.8, 7.9, 8.8], "bonds_at_the_saddle": "C–C 1.90 Å", "log10_prefactor": 13.5}]}, "the_precursor_alone": {"about": "One dose and purge of the precursor on the clean face at 400 °C, in rev-vdW-DF2's simulation.", "gases_given_off_less_taken_up_per_nm2": {"CO(g)": 5.4, "Rh(hfac)(CO)2(g)": -2.6, "HF(g)": 2.6, "CO2(g)": 2.3, "CF3CHO(g)": 0.047, "H2(g)": 0.011}, "left_on_each_nm2": {"CF*": 5.8, "CCF3*": 2.0, "CF3CO*": 0.42, "F*": 0.12}, "one_of_its_routes": "Rh(hfac)(CO)2(g) → Rh(s) + CCF3* + CO2(g) + 2 CO(g) + HF(g) + 2 CF*", "steps": [{"step": "Rh(hfac)(CO)2(g) → Rh(hfac)(CO)2*", "values": "as above"}, {"step": "Rh(hfac)(CO)2* → Rh(hfac)(CO)* + CO*", "values": "as above"}, {"step": "Rh(hfac)(CO)* → Rh(hfac)* + CO*", "values": "as above"}, {"step": "Rh(hfac)* → Rh* + hfac*", "values": "as above"}, {"step": "hfac* → CF3C(O)CC(CF3)O* + H*", "values": "as above"}, {"step": "CF3C(O)CC(CF3)O* → CF2C(O)CC(CF3)O* + F*", "values": "as above"}, {"step": "CF2C(O)CC(CF3)O* → CF3C(O)CC(CF)O* + F*", "values": "as above"}, {"step": "CF3C(O)CC(CF)O* → CF3C(O)CCO* + CF*", "values": "as above"}, {"step": "CF3C(O)CCO* → CC(CF3)O* + CO*", "values": "as above"}, {"step": "CC(CF3)O* → CF3CO* + C*", "values": "as above"}, {"step": "CF3CO* → CCF3* + O*", "values": "as above"}, {"step": "CO* + O* → CO2*", "values": "as above"}, {"step": "CO2* → CO2(g)", "values": "as above"}, {"step": "CO* → CO(g)", "times": "2", "values": "as above"}, {"step": "C* + F* → CF*", "values": "as above"}, {"step": "F* + H* → HF*", "rev-vdW-DF2": [0.45, 0.83, 5.1, 6.6, 7.6], "r²SCAN+rVV10": [0.67, 0.98, 3.6, 5.3, 6.5], "optB88-vdW": [0.47, 0.88, 4.6, 6.1, 7.2], "RPBE": [0.19, 0.82, 5.3, 6.7, 7.7], "bonds_at_the_saddle": "F–H 1.27 Å", "log10_prefactor": 13.9}, {"step": "HF* → HF(g)", "values": "as above"}, {"step": "Rh* → Rh(s)", "values": "as above"}]}, "by_thermodynamics": {"about": "Each reactant's most favourable overall reaction by itself or with the film, whatever its rate, among the calculated solids and this network's gases, by rev-vdW-DF2's free energy at 300 °C.", "Rh(hfac)(CO)2": {"reaction": "2/3 Rh(s) + Rh(hfac)(CO)2(g) → 5/3 RhF3(s) + 5 C(s) + 2 CO2(g) + HF(g)", "electronic energy, and free energy at 200, 300 and 400 °C with each gas at 1 bar, in eV": {"rev-vdW-DF2": [-2.34, -3.23, -3.4, -3.56], "r²SCAN+rVV10": [-3.15, -4.04, -4.2, -4.36], "optB88-vdW": [-2.96, -3.85, -4.02, -4.18], "RPBE": [-0.99, -1.88, -2.05, -2.21]}, "agreement": "The functionals agree on the sign at 300 °C, where they differ by up to 2.15 eV, or 63% of its mean size."}, "H2O": "none"}, "decomposition_in_the_gas": {"method": "Single points in Gaussian bases in our DFT code, on PBE0-D3(BJ) structures, for the single steps that a search with the learned potential OrbMol-v2 found likeliest. Saddles have transition-state theory's rates, and bonds that break without one a ceiling, from rejoining at every collision. The rates are for 10 Pa of the vapour in 100 Pa of N2, and are forward ones alone, so less is lost where the products rejoin. Surfaces, chains and routes of several steps aren't counted, and can be far faster. Against 5 measured rates of silanes' and aluminium alkyls' eliminations at high pressure, the rates were off by a mean factor of 18.1 in ωB97M-V, 19.8 in PBE0-D3(BJ) and 86.0 in r²SCAN-D4. As free-energy barriers, in ωB97M-V, 8 differences between them of over 0.2 eV (0.68 on average) were 29% off, and 100% had the right sign. So ωB97M-V missed our pass mark (tenfold, with differences under 50% off and 85% right in sign). No transition metal's rate was checked, nor the slowing at low pressure. These rates aren't in the simulation.", "Rh(hfac)(CO)2": {"fastest_at_400_°C": "Rh(hfac)(CO)2 → Rh(hfac)(CO) + CO", "log10 of a ceiling on the calculated channels' forward rate per second at 200, 300 and 400 °C": {"ωB97M-V": [-3.6, 0.2, 2.9], "PBE0-D3(BJ)": [-6.6, -2.2, 0.8], "r²SCAN-D4": [-8.3, -3.6, -0.4], "ωB97M(2)": [-6.4, -2.1, 1.0], "CCSD(T)": [-5.9, -1.6, 1.3]}}, "H2O": {"fastest_at_400_°C": "H2O → OH + H", "log10 of a ceiling on the calculated channels' forward rate per second at 200, 300 and 400 °C": {"ωB97M-V": [-45.4, -36.0, -29.4], "PBE0-D3(BJ)": [-44.1, -35.0, -28.5], "r²SCAN-D4": [-44.1, -34.9, -28.5], "ωB97M(2)": [-45.7, -36.3, -29.6], "CCSD(T)": [-45.7, -36.3, -29.6]}}}}, "simulated_growth": {"about": "Simulated every 25 °C. Growth is the metal's atoms a nm² in the last cycle, and counts from 0.15. It's unlimited, as in chemical vapour deposition, if it's over 30 or if a dose of the precursor by itself still deposits over a quarter as much after 200 to 1,900 s of it, on the shared steps, which lack any traps or routes that this cycle's add. That deposit may then still be changing, by tenfold or more. What one reactant deposits otherwise is named at about that share, and etching is a net loss of the metal. Such rates assume an endless supply of gas. Self-limited growth needn't be saturated, since the cycle may clear the residues that stop a reactant by itself. A window is where growth is self-limited, the metal's share of the deposit is within 9 at.% of the film's, the precursor doesn't go on depositing with its residues, and no foreign solid is named. One is named only if it's favoured at the end of every dose (in unlimited growth, of the precursor's), among the elements and the incomplete set of compounds, nearly all binary, that were calculated. The face also has to hold over one atom a nm² of each of its foreign elements, even if only in whole ligands, so a solid may be favoured within a window too. Of several, the one that gains most for each of its atoms is named, though another may be more stable. All four functionals put every checked deposition from a halide, a carbonyl or RuO4 too far uphill, by about half of its enthalpy's mean size, so a lack of growth, or etching, may be false even where they agree.", "doubt": "The precursor's carbon has no sink in the model's main runs, so any that stays shuts the face, and limits the growth by assumption. A lack of deposition by the precursor alone, or a window's upper end, is therefore no sign that it's stable. In the other limit, if its carbon can also become graphite with no barrier, which may be too easy, the precursor alone still stops up to 650 °C in rev-vdW-DF2. Other residues, or fragments that don't reach bare C, can still shut the face, so that is no sign of stability either. Near or below the simulated amounts of O*, DFT's layers rebuild the face or react, so their saturation is unsure, and a real face may go on reacting.", "rev-vdW-DF2": {"outcomes": {"50 to 175 °C": "no growth of Rh, with solid C favoured", "200 °C": "self-limited growth, with solid C favoured", "225 to 650 °C": "self-limited growth"}, "°C": [100, 150, 200, 250, 300, 350, 400], "Rh in a cycle": [0.014, 0.028, 0.35, 1.9, 2.4, 2.7, 2.7], "Rh from the precursor alone, with no sink for its carbon": [0, 0, 0, 0, 0, 0, 0], "Rh from the precursor alone, if its residues can form solids, and its carbon graphite, with no barrier": [0, 0, 0, 0, 0, 0, 0], "C left in broken ligands by its first dose": [7.7, 7.6, 8.8, 9.3, 9.8, 10, 11], "at_175_°C_where_the_cycles_give_no_growth": {"left_on_each_nm2": {"O*": 7.8, "C*": 6.5, "CF*": 0.33}, "most_limiting_step": "CH* + O* → HCO*, in the dose and purge of H2O. Its barrier on the bare face is 1.26 eV. Made ten times faster both ways, it raises the growth a few cycles later from 0.097 to 0.36, the most of 30 tried that pile up no residue. Over the last 20 of 200 more cycles the mean growth is 0.36 with that haste, and 0.097 without."}}, "r²SCAN+rVV10": {"outcomes": {"50 to 100 °C": "no growth of Rh, with solid C favoured", "125 to 150 °C": "self-limited growth, with solid C favoured", "175 to 200 °C": "no growth of Rh, with solid C favoured", "225 to 650 °C": "self-limited growth"}, "°C": [100, 150, 200, 250, 300, 350, 400], "Rh in a cycle": [0.1, 0.2, 0, 0.87, 2.1, 2.6, 2.7], "Rh from the precursor alone, with no sink for its carbon": [0, 0.014, 0, 0, 0, 0, 0], "Rh from the precursor alone, if its residues can form solids, and its carbon graphite, with no barrier": [0, 0.011, 0, 0, 0, 0, 0], "still_changing_in_the_last_cycle": "50 and 150 to 175 °C", "earlier_cycles_that_did_grow_where_the_last_doesn't,_if_ten_or_more": {"50 °C": 41, "75 °C": 18, "175 °C": 39, "200 °C": 14}, "C left in broken ligands by its first dose": [8.3, 7.8, 8.0, 9.7, 9.6, 9.8, 10], "at_100_°C_where_the_cycles_give_no_growth": {"left_on_each_nm2": {"O*": 5.0, "C*": 4.3, "CCF3*": 1.5, "CF*": 0.85}, "most_limiting_step": "Rh(hfac)(CO)2* → Rh(CF3C(O)CC(CF3)O)(CO)2* + H*, in the dose and purge of Rh(hfac)(CO)2. Its barrier on the bare face is 1.20 eV. Made ten times faster both ways, it raises the growth a few cycles later from 0.1 to 0.21, the most of 11 tried that pile up no residue. Over the last 20 of 200 more cycles the mean growth is 0.2 with that haste, and 0.1 without."}}, "optB88-vdW": {"outcomes": {"50 to 125 °C": "no growth of Rh, with solid C favoured", "150 to 175 °C": "self-limited growth, with solid C favoured", "200 to 650 °C": "self-limited growth"}, "°C": [100, 150, 200, 250, 300, 350, 400], "Rh in a cycle": [0.028, 0.26, 1.5, 2.3, 2.5, 2.6, 2.6], "Rh from the precursor alone, with no sink for its carbon": [0, 0, 0, 0, 0, 0, 0], "Rh from the precursor alone, if its residues can form solids, and its carbon graphite, with no barrier": [0, 0, 0, 0, 0, 0, 0], "C left in broken ligands by its first dose": [8.2, 8.4, 9.2, 9.5, 10, 10, 10], "at_125_°C_where_the_cycles_give_no_growth": {"left_on_each_nm2": {"O*": 7.8, "CF*": 2.6, "CF3CO*": 2.1, "C*": 1.9}, "most_limiting_step": "CH* + O* → HCO*, in the dose and purge of H2O. Its barrier on the bare face is 1.17 eV. Made ten times faster both ways, it raises the growth a few cycles later from 0.084 to 0.26, the most of 29 tried that pile up no residue. Over the last 20 of 200 more cycles the mean growth is 0.24 with that haste, and 0.084 without."}}, "RPBE": {"outcomes": {"50 to 225 °C": "no growth of Rh, with solid C favoured", "250 to 275 °C": "self-limited growth, with solid C favoured", "300 to 650 °C": "self-limited growth"}, "°C": [100, 150, 200, 250, 300, 350, 400], "Rh in a cycle": [0, 0, 0.019, 0.26, 1.4, 1.6, 1.6], "Rh from the precursor alone, with no sink for its carbon": [0.0099, 0, 0, 0, 0, 0, 0], "Rh from the precursor alone, if its residues can form solids, and its carbon graphite, with no barrier": [0.01, 0, 0, 0, 0, 0, 0], "C left in broken ligands by its first dose": [5.7, 4.7, 10, 9.9, 7.4, 6.4, 5.5], "at_225_°C_where_the_cycles_give_no_growth": {"left_on_each_nm2": {"C*": 6.7, "O*": 5.2}, "most_limiting_step": "C* + O* → CO*, in the dose and purge of H2O. Its barrier on the bare face is 1.67 eV. Made ten times faster both ways, it raises the growth a few cycles later from 0.079 to 0.3, the most of 28 tried that pile up no residue. Over the last 20 of 200 more cycles the mean growth is 0.3 with that haste, and 0.079 without."}}, "rev-vdW-DF2, if every adsorbate crowds every other": {"50 to 175 °C": "no growth of Rh, with solid C favoured", "200 to 250 °C": "self-limited growth, with solid C favoured", "275 to 350 °C": "self-limited growth", "375 to 400 °C": "no growth of Rh", "425 to 650 °C": "self-limited growth"}}, "one_simulated_cycle": {"about": "Cycle 4 of rev-vdW-DF2's simulation at 325 °C, on each nm². Only the largest amounts are given.", "doses": [{"dose": "Rh(hfac)(CO)2", "gases_given_off_less_taken_up": {"CO2(g)": 7.5, "Rh(hfac)(CO)2(g)": -2.6, "HF(g)": 1.8, "H2O(g)": 0.36, "CO(g)": 0.051, "CF3CHO(g)": 0.026, "H2(g)": 0.0051}, "left_after_its_purge": {"CF*": 5.0, "O*": 3.1, "CCF3*": 2.7, "F*": 0.51}}, {"dose": "H2O", "gases_given_off_less_taken_up": {"H2O(g)": -25, "H2(g)": 19, "HF(g)": 13, "CO2(g)": 9.8, "CF3CHO(g)": 0.26}, "left_after_its_purge": {"O*": 8.4}}]}, "simulated_window_up_to_400_°C": {"rev-vdW-DF2": "225 to 400 °C", "r²SCAN+rVV10": "225 to 400 °C", "optB88-vdW": "200 to 400 °C", "RPBE": "300 to 400 °C", "agreement": "All have one, and share 300 to 400 °C.", "rev-vdW-DF2, if every adsorbate crowds every other": "275 to 350 °C", "what the precursor's own deposition leaves of each window if its carbon can also become graphite with no barrier": {"rev-vdW-DF2": "225 to 400 °C", "r²SCAN+rVV10": "225 to 400 °C", "optB88-vdW": "200 to 400 °C", "RPBE": "300 to 400 °C"}, "caveat": "Within rev-vdW-DF2's window, a long dose of the precursor by itself favours solid C. It might go on decomposing on that solid, which the model can't show, so a real window may end far lower.", "self-limited growth, without the window's other conditions": {"rev-vdW-DF2": "200 to 400 °C", "r²SCAN+rVV10": "125 to 150 and 225 to 400 °C", "optB88-vdW": "150 to 400 °C", "RPBE": "250 to 400 °C"}}}